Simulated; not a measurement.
{"defect": "a vacancy of O", "passivant": "H", "place": "1.9 Å into the amorphous GeO₂ from interface 1, Ge(001) under GeO₂", "stack": "GeO₂ on Ge(001)", "series": ["the passivants of one O vacancy (at O141, a vacancy of O) in a stack of GeO₂ on Ge(001), by the passivant", "H at the O vacancy of amorphous GeO₂ in a stack of GeO₂ on Ge(001), by its depth at interface 1, Ge(001) under GeO₂"], "model": "The clean cell has 193 atoms and is 11.4 × 11.4 Å in the plane. It repeats 18 Å of Ge and 11 Å of amorphous GeO₂, with no vacuum. In the plane the Ge has r²SCAN's lattice constant (a = 5.677 Å). The film is one small, fully bonded network of about 3.6 g/cm³, which stands in for the glass. The channel's atoms with one, two and three bonds to O number 4, 4 and 0 at interface 1, and 1, 4 and 3 at interface 2. The cell is one of 48 networks that were annealed by switching bonds under a model of springs, with six H atoms on chosen sorts of site. The learned potential PET-MAD relaxed the lowest, and r²SCAN chose among eight for a low energy, a clean gap, a small field in the channel and a usual density. The cell was aged until 47 anneals and pushes with PET-MAD proposed nothing that r²SCAN put 0.01 eV lower. r²SCAN then relaxed its atoms and its period. A real interface has many local structures, and this is only one.", "method": "Plane-wave PAW DFT in our DFT code, with waves that fade out about a cutoff of 510 eV and end at 561, the one k-point (¼, ¼, ¼) and 0.01 eV of Gaussian smearing. The meta-GGA r²SCAN and the screened hybrid HSE06 each relaxed all the atoms, at a fixed lattice. The learned potential PET-MAD, which knows no charge, relaxed 48 starts of the bare defect and 86 with the passivant, and proposed their forms. Rough neutral single points, and then the relaxed states' orbitals, suggested which charges could be stable with the Fermi level between about -1.6 and 1.7 eV on HSE06's scale below. No charge past ±4 was tried, nor past ±2 in a cell that differs from the clean one only by an O atom or an added H. r²SCAN relaxed the likeliest forms, and any that were built by rule, with the charge +2 or 0 when bare and +3, +2, +1, 0 or −1 with the passivant. In each charge that the bare defect or the passivated one held, it also relaxed any new form among the lowest two that another learned potential found from those forms and 32 or more distortions. For the bare and the passivated defect that search had two rounds, whose starts and forms are counted together, repeats included. The second had more and other distortions, and handed up to twice as many forms to r²SCAN. HSE06 relaxed the lowest of them, and further starts. Each charge's lowest state was then solved again with a free spin and a search for lower electronic states. A charge counts only if it stays at the defect, and its periodic images are removed by this study's own solution of Komsa and Pasquarello's model for layered dielectrics. The single points are only of the charges that HSE06 holds. So small a cell can't show a shallow level. A layer's band edges are calculated apart, in the same functional on a k-mesh, and lined up by the potential at its inner atoms. They are the bulk material's, and lack a thin layer's confinement, though a monolayer's are those of the lone sheet. A crystal's have r²SCAN's shift from spin–orbit coupling, which nothing else has, and a glass's lie in the tails of its bands. No energy has vibrations or temperature.", "known_errors": "Against 10 measured activation energies of H₂'s reaction with dangling bonds and of the H's loss, with zero-point terms, HSE06 was 0.35 eV off on average (16% of their size). That missed our marks, but beat predicting no change between like cases. The others' mean misses were: HISS 0.36 eV (17%), r²SCAN 0.39 eV (18%). At the Si and Ge of a channel, its barriers counted from H₂ in the gas were on average 0.33 eV too low (21%), and its energies to free an H atom 0.48 eV too high (18%). Some of the measured barriers count from H₂ dissolved in the oxide, which could move that first error by 0.1 eV (6%) either way. Those are all in Si, SiGe, SiC or SiO₂, and no other material's, passivant's or step's energy was checked. r²SCAN's anharmonic X–H stretches were on average 2.6% from 12 measured ones, some of them on free surfaces. That failed our check, as it did no better between like cases than predicting no change. Against 10 measured levels of dangling bonds at Si and SiC under SiO₂, HSE06 was 0.58 eV off on average (28% of the gap). That failed our check, as it did no better between like cases than predicting no change. On Si its +1/0 levels were on average 0.31 eV too low (28%), and its 0/−1 levels 0.13 eV too high (12%). On SiC those of a C adatom over a second-layer C, which may not be the measured centre, were 2.01 eV too high (62%). Against 46 measured levels of main-group defects in bulk crystals, placed in the middle of such stacks' channels, HSE06 gave a value for 43, and was 0.13 eV off on average (7% of the gap). That missed our marks, but beat predicting no change between like cases. Against 24 measured levels of transition metals placed likewise, HSE06 was 0.18 eV off on average (13% of the gap). That passed our check. Against 9 measured levels in insulators, which are less surely assigned, HSE06 gave a value for 7, and was 0.54 eV off on average (8% of the insulator's calculated gap), mostly too low. That missed our marks, but beat predicting no change between like cases. Against 36 measured valence offsets at insulators, HSE06 was 0.73 eV off on average (36% of their size), mostly too low. That missed our marks, but beat predicting no change between like cases. HSE06's isotropic hyperfine couplings were a median of 22% from 9 measured ones. That missed our marks, but beat predicting no change between like cases. This stack's HSE06 barrier for holes from Ge into amorphous GeO₂, as a mean over its interfaces, is 0.64 eV (16%) under the median of 3 laboratories' measurements, which span 0.9 eV. A 4×4 k-mesh moved r²SCAN's formation energies of seven defects by up to 0.03 eV (about 1%) in a stack on Si that is 12 Å wide, and a Si vacancy's by 0.18 eV (about 5%) in one of 11 Å. The search for forms had one round unless the method says two, and it can miss a lower one, above all in a glass. After one round, a harder search put some charge over 0.1 eV lower in r²SCAN in 18 of 70 random defects, by 0.55 eV on average (19% of those formation energies) and up to 1.3. After two, a third round did so in 8 of 50 others, by 0.47 eV on average (23% of those formation energies) and up to 1.0. A state with fewer than two unpaired electrons had our DFT code's light search for lower electronic states, and its standard one lowered none of 180 such states. In 139 defects, VASP's r²SCAN levels on the same structures differed by 0.02 eV on average (0.8% of the first layer's HSE06 gap). In 73 cases drawn at random, a wider search from another seed found a passivated form over 0.1 eV lower in r²SCAN for 21, by up to 3.44 eV (74% of its binding energy). In 69 cases, VASP's r²SCAN binding energy on the same structures differed by 0.03 eV on average (0.5%).", "notes": ["In HSE06's charge +1 the passivant has left the vacancy's neighbours, and bonds only to O134. That charge's energies and levels are those of the open vacancy with the passivant beside it.", "In HSE06's charge 0 the passivant has left the vacancy's neighbours, and bonds only to O147. That charge's energies and levels are those of the open vacancy with the passivant beside it.", "In HSE06's charge −1 the passivant has left the vacancy's neighbours, and bonds only to O147. That charge's energies and levels are those of the open vacancy with the passivant beside it.", "The lone interstitial: In HSE06's charge +1 it brings the new bond O136–H194. In HSE06's charge −1 it brings the new bond O193–H194.", "Bare: Other charges were tried only in r²SCAN, which gave none that HSE06 took up. This cell can't show a shallow level.", "Bare: The defect may have further levels in its own layer's wider gap, since a charge whose orbital lies in the bands of Ge can't be kept on it here.", "With the passivant: In HSE06 these atoms have left their sites in the clean stack, by up to 1.8 Å: in charge 0 and −1, Ge126. The energies and levels of such a charge include that rearrangement.", "With the passivant: In HSE06's charge 0 and −1 one of the stack's own H atoms has left its bond (Ge91–H99), which makes another defect. Its energy and levels include that reaction.", "With the passivant: The defect may have further levels in its own layer's wider gap, since a charge whose orbital lies in the bands of Ge can't be kept on it here."], "conventions": "Edges, levels and orbitals count from each functional's own valence edge of Ge, where that layer comes nearest to the bare defect, though a lone interstitial inside that layer counts from the edge at its own place. A built-in field makes that edge vary with depth, which moves any energy that changes the charge. A binding energy is what it takes to remove the passivant, and a reaction energy is negative where passivation gives energy off. An energy at an edge or at mid-gap has the Fermi level there in Ge, and each defect in its lowest held charge. Atoms keep their numbers in the clean stack, added ones follow those, and z runs across the layers. Each near atom is at its periodic image nearest the defect, so a bond may cross the cell's edge. An IAO charge is an atom's charge in our DFT code's intrinsic atomic orbitals.", "band_edges_eV": {"HSE06": {"Ge": {"valence": 0.0, "conduction": 0.67}, "amorphous GeO₂": {"valence": -3.5, "conduction": 1.69}}, "HISS": {"Ge": {"valence": 0.0, "conduction": 0.93}, "amorphous GeO₂": {"valence": -4.0, "conduction": 2.28}}, "TASK": {"Ge": {"valence": 0.0, "conduction": 0.73}, "amorphous GeO₂": {"valence": -3.08, "conduction": 2.15}}, "r²SCAN": {"Ge": {"valence": 0.0, "conduction": 0.26}, "amorphous GeO₂": {"valence": -2.82, "conduction": 1.12}}, "G₀W₀ from HSE06, in the bulk crystal, on HSE06's scale, with no like correction to the defect's levels": {"known_error": "G₀W₀'s edges aren't shown to be better than the hybrids'.", "Ge": {"valence": -0.51, "conduction": 0.27}}}, "binding_energy_eV": {"against a free H atom": {"with both in charge 0": {"HSE06": 1.78, "HISS": 1.82, "r²SCAN": 1.92}, "at the valence edge": {"HSE06": 2.29, "HISS": 2.39, "r²SCAN": 2.14}, "at mid-gap": {"HSE06": 1.96, "HISS": 1.92, "r²SCAN": 2.01}, "at the conduction edge": {"HSE06": 2.05, "HISS": 2.09, "r²SCAN": 2.04}}, "against interstitial H, as found at one place 5.0 Å into the amorphous GeO₂": {"at the valence edge, where HSE06 gives that the charge +1": {"HSE06": 0.0, "r²SCAN": 0.01}, "at mid-gap, where HSE06 gives that the charge +1": {"HSE06": 0.0, "r²SCAN": 0.01}, "at the conduction edge, where HSE06 gives that the charge −1": {"HSE06": -0.09, "r²SCAN": 0.01}}}, "reaction_energy_at_mid-gap_eV": {"exchanging atoms with H₂ molecules": {"HSE06": 0.31, "HISS": 0.34, "r²SCAN": 0.32}}, "effect on the gap of Ge": {"bare, it is neutral across the gap; with the passivant, it has a deep level in the gap, but in charge +1 and −1 the passivant has left the vacancy": ["HSE06", "r²SCAN"], "bare, it is neutral across the gap; with the passivant, it has a deep level in the gap, but in charge +1, 0 and −1 the passivant has left the vacancy": ["HISS"], "bare, it is neutral across the gap; with the passivant, it has a deep level in the gap, but in charge 0 and −1 the passivant has left the vacancy": ["TASK"]}, "lowest_held_charges_as_the_Fermi_level_rises_through_that_gap": {"bare": {"HSE06": ["0"], "HISS": ["0"], "TASK": ["0"], "r²SCAN": ["0"]}, "passivated": {"HSE06": ["+1", "−1"], "HISS": ["+1", "0", "−1"], "TASK": ["0", "−1"], "r²SCAN": ["+1", "−1"]}}, "charge_transition_levels_eV": {"bare": "No deep level was found.", "passivated": {"+1/0, which are never the lowest together in HSE06": {"HSE06": 0.52, "HISS": 0.57, "TASK": -0.1, "r²SCAN": 0.22}, "+1/−1": {"HSE06": 0.45, "HISS": 0.62, "TASK": 0.13, "r²SCAN": 0.18}, "0/−1, which are never the lowest together in HSE06": {"HSE06": 0.39, "HISS": 0.66, "TASK": 0.36, "r²SCAN": 0.14}}}, "agreement_of_the_functionals": {"spread_of_the_binding_energy_at_mid-gap": "0.09 eV, or 5% of HSE06's binding energy", "all_give_the_reaction_with_the_elements_one_sign": true}, "bare_at_mid-gap_in_HSE06": [{"charge": "0", "net_spin_moment_mu_B": 0, "atoms": [{"atom": "Ge126", "bonds_angstrom": {"O147": 1.763, "O145": 1.769, "O156": 1.794, "Ge131": 2.414}, "bond_angles_degrees": [94.1, 105.6, 107.5, 111.3, 113.9, 121.2], "iao_charge": 1.23, "iao_charge_in_the_clean_stack": 1.64}, {"atom": "Ge131", "bonds_angstrom": {"O188": 1.726, "O192": 1.754, "O146": 1.782, "Ge126": 2.414}, "bond_angles_degrees": [94.2, 104.4, 109.9, 112.8, 115.3, 120.1], "iao_charge": 1.25, "iao_charge_in_the_clean_stack": 1.65}], "distances_across_the_defect_angstrom": {"Ge126–Ge131": 2.41}, "new_bonds_angstrom": {"Ge126–Ge131": 2.41}, "largest_move_of_a_host_atom_angstrom": {"within 5 Å": 0.67, "beyond": 0.4}, "included_correction_for_periodic_images_eV": 0.0}], "passivated_in_HSE06": [{"charge": "+1", "net_spin_moment_mu_B": 0, "atoms": [{"atom": "H194", "bonds_angstrom": {"O134": 0.996}, "iao_charge": 0.4}, {"atom": "Ge126", "bonds_angstrom": {"O147": 1.758, "O145": 1.774, "O156": 1.795, "Ge131": 2.405}, "bond_angles_degrees": [94.4, 105.9, 109.2, 111.4, 113.0, 120.2], "iao_charge": 1.22, "iao_charge_in_the_clean_stack": 1.64}, {"atom": "Ge131", "bonds_angstrom": {"O188": 1.725, "O192": 1.756, "O146": 1.778, "Ge126": 2.405}, "bond_angles_degrees": [95.1, 104.8, 110.6, 114.1, 115.6, 116.7], "iao_charge": 1.25, "iao_charge_in_the_clean_stack": 1.65}], "distances_across_the_defect_angstrom": {"Ge126–Ge131": 2.41}, "new_bonds_angstrom": {"Ge126–Ge131": 2.41, "O134–H194": 1.0}, "largest_move_of_a_host_atom_angstrom": {"within 5 Å": 0.78, "beyond": 0.51}, "included_correction_for_periodic_images_eV": 0.1, "near_atoms_angstrom": {"Ge126": [0.13, -1.05, -0.8], "Ge131": [-0.73, 1.19, -0.69], "O147": [0.56, -1.65, 0.8], "O188": [0.01, 2.25, 0.46], "O146": [-2.39, 0.71, -0.27], "O156": [-1.46, -1.79, -1.18], "O145": [1.3, -1.5, -2.05], "O192": [-0.7, 2.09, -2.2], "Ge122": [-2.92, -0.81, -0.96], "Ge129": [-0.19, -2.54, 2.11], "O172": [2.9, 1.03, 1.26], "O152": [-1.76, 2.02, 2.58], "O166": [-1.63, -1.81, 2.81], "O134": [3.13, 1.95, -1.31], "Ge92": [2.2, -0.73, -3.42], "H99": [-0.04, -3.44, -2.43], "Ge89": [-1.09, 1.56, -3.87], "H194": [2.8, 2.73, -1.84], "O137": [-0.68, -4.09, 1.56]}}, {"charge": "0", "net_spin_moment_mu_B": 1, "atoms": [{"atom": "H194", "bonds_angstrom": {"O147": 0.971}, "iao_charge": 0.4}, {"atom": "Ge126", "bonds_angstrom": {"H99": 1.514, "O145": 1.769, "O156": 1.77, "Ge91": 2.413}, "bond_angles_degrees": [94.0, 102.0, 108.6, 110.2, 110.9, 129.6], "iao_charge": 1.0, "iao_charge_in_the_clean_stack": 1.64}, {"atom": "Ge131", "bonds_angstrom": {"O188": 1.769, "O192": 1.773, "O146": 1.799}, "bond_angles_degrees": [100.8, 103.2, 111.1], "iao_charge": 1.22, "iao_charge_in_the_clean_stack": 1.65}, {"atom": "Ge91", "bonds_angstrom": {"O165": 1.773, "Ge126": 2.413, "Ge81": 2.425, "Ge88": 2.458}, "bond_angles_degrees": [103.7, 105.5, 107.2, 107.8, 110.5, 121.1], "iao_charge": 0.46, "iao_charge_in_the_clean_stack": 0.62}, {"atom": "H99", "bonds_angstrom": {"Ge126": 1.514}, "iao_charge": -0.05, "iao_charge_in_the_clean_stack": -0.04}, {"atom": "O147", "bonds_angstrom": {"H194": 0.971, "Ge129": 1.73}, "bond_angles_degrees": [112.1], "iao_charge": -0.81, "iao_charge_in_the_clean_stack": -0.83}], "distances_across_the_defect_angstrom": {"Ge126–Ge131": 4.95}, "new_bonds_angstrom": {"Ge91–Ge126": 2.41, "H99–Ge126": 1.51, "O147–H194": 0.97}, "broken_bonds_angstrom": {"Ge91–H99": 3.57, "Ge126–O147": 3.49}, "largest_move_of_a_host_atom_angstrom": {"within 5 Å": 2.08, "beyond": 0.37}, "hirshfeld_spins": {"Ge131": 0.54, "O192": 0.13, "O188": 0.12, "O146": 0.1}, "hyperfine_couplings_MHz": [{"atom": "Ge131", "isotope": "Ge-73", "isotropic": -593.3, "principal_values": [-635.0, -572.7, -572.2]}, {"atom": "O192", "isotope": "O-17", "isotropic": -48.3, "principal_values": [-95.3, -25.7, -24.0]}, {"atom": "O146", "isotope": "O-17", "isotropic": -57.1, "principal_values": [-95.3, -38.6, -37.4]}, {"atom": "O188", "isotope": "O-17", "isotropic": -36.6, "principal_values": [-80.2, -15.3, -14.2]}], "localised_orbitals": [{"eV": 0.96, "spin": "down", "filling": 0.0, "share_on_the_near_atoms": 0.44, "largest_shares": {"Ge131": 0.23, "O192": 0.07, "O188": 0.06, "O146": 0.05}}], "included_correction_for_periodic_images_eV": 0.0}, {"charge": "−1", "net_spin_moment_mu_B": 0, "atoms": [{"atom": "H194", "bonds_angstrom": {"O147": 0.985}, "iao_charge": 0.4}, {"atom": "Ge126", "bonds_angstrom": {"H99": 1.512, "O156": 1.759, "O145": 1.771, "Ge91": 2.407}, "bond_angles_degrees": [91.8, 99.4, 108.7, 111.1, 113.6, 130.5], "iao_charge": 1.01, "iao_charge_in_the_clean_stack": 1.64}, {"atom": "Ge131", "bonds_angstrom": {"O188": 1.871, "O192": 1.896, "O146": 1.932}, "bond_angles_degrees": [91.4, 92.2, 98.5], "iao_charge": 0.81, "iao_charge_in_the_clean_stack": 1.65}, {"atom": "Ge91", "bonds_angstrom": {"O165": 1.771, "Ge126": 2.407, "Ge81": 2.425, "Ge88": 2.465}, "bond_angles_degrees": [102.3, 105.8, 107.3, 108.1, 110.2, 122.0], "iao_charge": 0.47, "iao_charge_in_the_clean_stack": 0.62}, {"atom": "H99", "bonds_angstrom": {"Ge126": 1.512}, "iao_charge": -0.05, "iao_charge_in_the_clean_stack": -0.04}, {"atom": "O147", "bonds_angstrom": {"H194": 0.985, "Ge129": 1.722}, "bond_angles_degrees": [113.8], "iao_charge": -0.81, "iao_charge_in_the_clean_stack": -0.83}], "distances_across_the_defect_angstrom": {"Ge126–Ge131": 5.12}, "new_bonds_angstrom": {"Ge91–Ge126": 2.41, "H99–Ge126": 1.51, "O147–H194": 0.99}, "broken_bonds_angstrom": {"Ge91–H99": 3.58, "Ge126–O147": 3.42}, "largest_move_of_a_host_atom_angstrom": {"within 5 Å": 2.09, "beyond": 0.33}, "localised_orbitals": [{"eV": -0.09, "spin": "both", "filling": 1.0, "share_on_the_near_atoms": 0.76, "largest_shares": {"Ge131": 0.4, "O192": 0.14, "O188": 0.1, "O146": 0.08}}], "included_correction_for_periodic_images_eV": 0.11}], "hydrogen's_vibrations_in_r²SCAN": {"charge": "+1", "stretches_with_only_that_bond's_atoms_moving_per_cm": [{"bond": "O134–H194", "length_angstrom": 1.001, "with_H": {"harmonic": 3051, "anharmonic_fundamental": 2647}, "with_D": {"harmonic": 2221, "anharmonic_fundamental": 2014}}], "harmonic_modes_of_its_H_with_all_other_atoms_held_per_cm": [735, 1257, 2961], "their_zero_point_energy_eV": {"H": 0.307, "D": 0.217}}, "higher_forms_with_the_passivant": {"charge +1": {"HSE06": [{"eV_higher": 0.08, "net_spin_moment_mu_B": 0, "new_bonds_angstrom": {"Ge126–Ge131": 2.42, "O188–H194": 1.06}}], "r²SCAN": [{"eV_higher": 0.08, "net_spin_moment_mu_B": 0, "new_bonds_angstrom": {"Ge126–Ge131": 2.42, "O135–H194": 1.38, "O188–H194": 1.07}}, {"eV_higher": 0.11, "net_spin_moment_mu_B": 0, "new_bonds_angstrom": {"Ge126–Ge131": 2.42, "O192–H194": 0.98}}, {"eV_higher": 0.19, "net_spin_moment_mu_B": 0, "new_bonds_angstrom": {"Ge126–Ge131": 2.42, "O145–H194": 0.97}}, {"eV_higher": 0.32, "net_spin_moment_mu_B": 0, "new_bonds_angstrom": {"Ge126–Ge131": 2.44, "O188–H194": 1.01}}, {"eV_higher": 1.21, "net_spin_moment_mu_B": 0, "new_bonds_angstrom": {"Ge126–H194": 1.68, "Ge131–H194": 1.72}}, {"eV_higher": 1.32, "net_spin_moment_mu_B": 0, "new_bonds_angstrom": {"Ge126–H194": 1.5}}, {"eV_higher": 1.4, "net_spin_moment_mu_B": 0, "new_bonds_angstrom": {"Ge126–H194": 1.51, "Ge131–O133": 2.01}}]}, "charge 0": {"r²SCAN": [{"eV_higher": 0.33, "net_spin_moment_mu_B": 1, "new_bonds_angstrom": {"H99–Ge126": 1.5, "Ge131–H194": 1.51}, "broken_bonds_angstrom": {"Ge91–H99": 3.1}}, {"eV_higher": 0.49, "net_spin_moment_mu_B": 1, "new_bonds_angstrom": {"Ge126–H194": 1.5}}, {"eV_higher": 0.59, "net_spin_moment_mu_B": 1, "new_bonds_angstrom": {"Ge131–H194": 1.51}}, {"eV_higher": 1.12, "net_spin_moment_mu_B": 1, "new_bonds_angstrom": {"Ge131–H194": 1.57}}]}, "charge −1": {"r²SCAN": [{"eV_higher": 0.23, "net_spin_moment_mu_B": 0, "new_bonds_angstrom": {"H99–Ge126": 1.5, "Ge131–H194": 1.51}, "broken_bonds_angstrom": {"Ge91–H99": 3.0}}, {"eV_higher": 0.43, "net_spin_moment_mu_B": 0, "new_bonds_angstrom": {"Ge126–Ge131": 2.42, "O192–H194": 0.97}}, {"eV_higher": 0.73, "net_spin_moment_mu_B": 0, "new_bonds_angstrom": {"Ge91–O145": 2.04, "Ge131–H194": 1.52}, "broken_bonds_angstrom": {"Ge126–O145": 2.91}}, {"eV_higher": 1.05, "net_spin_moment_mu_B": 0, "new_bonds_angstrom": {"Ge131–H194": 1.52}}]}}, "charges_tried_and_not_held_with_the_passivant": {"r²SCAN": {"+3": "a hole lay in the stack's own filled states, wholly or in part", "+2": "a hole lay in the stack's own filled states, wholly or in part"}}, "run_times": ["r²SCAN relaxation in our DFT code, 33 runs (192 to 194 atoms): 119 to 1,390 s each on 16 vCPUs (AMD EPYC, AMD EPYC 9755, Intel Xeon, Intel Xeon 6975P-C).", "search of the defect's forms with the learned potential PET-MAD, 6 runs (192 to 194 atoms): 214 to 737 s each on 16 vCPUs (AMD EPYC, Intel Xeon).", "r²SCAN single point with a search for lower states in our DFT code, 5 runs (192 to 194 atoms): 159 to 402 s each on 16 vCPUs (AMD EPYC, AMD EPYC 9755).", "r²SCAN rough single points on the proposed forms in our DFT code, 16 runs (192 to 194 atoms): 62 to 292 s each on 16 vCPUs (AMD EPYC, AMD EPYC 9755, Intel Xeon, Intel Xeon 6975P-C).", "relaxations with a learned potential, and not DFT, 15 runs (192 to 194 atoms): 4 to 15 s each on one shared H100.", "HSE06 relaxation in our DFT code, 5 runs (192 to 194 atoms): 317 to 1,370 s each on 32 vCPUs (AMD EPYC, Intel Xeon).", "HSE06 single point with a search for lower states in our DFT code (193 atoms): 48 s on one H200.", "HSE06 single point with a search for lower states in our DFT code (192 atoms): 881 s on 32 vCPUs (AMD EPYC).", "HISS single point with a search for lower states in our DFT code (192 atoms): 878 s on 32 vCPUs (AMD EPYC).", "HISS single point with a search for lower states in our DFT code (193 atoms): 60 s on one H200.", "TASK single point with a search for lower states in our DFT code, 2 runs (192 to 193 atoms): 150 to 272 s each on 16 vCPUs (AMD EPYC, Intel Xeon).", "r²SCAN relaxation in our DFT code, 36 runs (193 atoms): 12 to 42 s each on one H100.", "r²SCAN single point with a search for lower states in our DFT code, 4 runs (193 atoms): 13 to 25 s each on one H100.", "HSE06 relaxation in our DFT code, 4 runs (193 atoms): 18 to 33 s each on one H100.", "HSE06 single point with a search for lower states in our DFT code, 6 runs (193 to 194 atoms): 42 to 83 s each on one H100.", "HISS single point with a search for lower states in our DFT code, 3 runs (193 atoms): 56 to 95 s each on one H100.", "TASK single point with a search for lower states in our DFT code, 3 runs (193 atoms): 13 to 28 s each on one H100.", "r²SCAN displacements of hydrogen in our DFT code (193 atoms): 1,543 s on 16 vCPUs (Intel Xeon Platinum 8488C)."]}